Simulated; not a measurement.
{"formula": "BaCO3", "space_group": "Pnma", "property": "relaxed structure and ground state", "method": {"name": "optB88-vdW", "program": "VASP 6.6.1", "in_general": "The crystal is relaxed with density functional theory in VASP, a plane-wave PAW code, using optB88-vdW, a nonlocal van der Waals functional, with spin. DFT starts from a learned potential's guess (PET-MAD or PET-OMat) where that lies near the starting structure, and from the starting structure too where the guess goes far. A few collinear magnetic orders are tried wherever a moment survives, and the relaxation keeps the starting symmetry unless such an order lowers it. All this is at 0 K, for perfectly ordered crystals, without zero-point energy, spin–orbit coupling or a Hubbard U. VASP gives the energies, forces and stresses, and our own optimiser moves the atoms and the cell, with the stress corrected for the finite cutoff."}, "structure": {"cell": {"a": 6.344, "b": 5.35, "c": 8.932}, "sites": [["Ba", "4c", 0.2448, 0.25, 0.0834], ["C", "4c", 0.0848, 0.25, 0.7428], ["O", "4c", 0.0935, 0.25, 0.5975], ["O", "8d", 0.0846, 0.0397, 0.8157]], "relaxed_in": "optB88-vdW", "starting_structure": "a measured one from the Crystallography Open Database", "before_relaxation": {"space_group": "Pnma", "cell": {"a": 6.434, "b": 5.315, "c": 8.904}, "sites": [["Ba", "4c", 0.2456, 0.25, 0.0836], ["C", "4c", 0.0783, 0.25, 0.7444], ["O", "4c", 0.0894, 0.25, 0.5989], ["O", "8d", 0.082, 0.0399, 0.8168]]}}, "values": {"volume_Å3_per_atom": 15.16, "density_g_per_cm3": 4.32, "formation_energy_eV_per_atom": -2.464, "band_gap_eV": 4.41, "least_direct_gap_eV": 4.41, "magnetic_order": "none"}, "measured": ["Measured at an unlisted temperature: a = 6.434 Å, b = 5.315 Å and c = 8.904 Å (Antao and Hassan, The Canadian Mineralogist, 2009; COD 9013804). The relaxed volume is 0.4% smaller. In the measured cell, the relaxed fractional coordinates put every atom within 0.05 Å of its measured place."], "notes_on_the_results": {"notes": ["Relaxed BaCO₃: space group Pnma, 20 atoms in the primitive cell, 15.16 Å³ per atom, 4.32 g/cm³", "Neighbours: Ba has 9 O at 2.74 to 2.87 Å. C has 3 O at 1.30 Å. O1 has 1 C at 1.30 Å and 3 Ba (1 at 2.74 and 2 at 2.87 Å). O2 has 1 C at 1.30 Å and 3 Ba (1 at 2.75, 1 at 2.81 and 1 at 2.83 Å). The shortest Ba–C distance is 3.21 Å.", "Formation energy: −2.464 eV per atom, from bcc Ba (space group Im-3m), graphite (space group P6_3/mmc) and O₂ molecules.", "Magnetism: no moments survive from a start with parallel spins.", "Band gap (optB88-vdW): 4.41 eV, direct, at Γ."]}, "run_times": {"this_calculation": ["VASP, optB88-vdW single point, 2 runs (20 atoms): 93 s (72 k-points) and 1.8 min (18 k-points, spin-polarised, light settings) on 32 vCPUs (AMD EPYC).", "The learned potential PET-OMat, finite-difference Hessian to precondition DFT's relaxation (20 atoms): 10 s on 4 vCPUs (Intel Xeon).", "VASP, optB88-vdW relaxation (20 atoms, 18 k-points, 3 steps): 1.9 min on 32 vCPUs (Intel Xeon).", "VASP, optB88-vdW single point with band energies (20 atoms, 36 k-points, bands at 84 k-points): 3.2 min on 32 vCPUs (AMD EPYC).", "Together these used 4.5 vCPU-hours."]}}